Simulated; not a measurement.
{"step": "CHNH2* → CHNH* + H*", "face": "Ir(111)", "about": "Part of a network of reactions for the thermal atomic layer deposition of Ir on itself. The slab was cut from the crystal at rev-vdW-DF2's lattice (a = 3.859 Å), and is 11.1 Å thick, with its lowest 67% of atoms held. In rev-vdW-DF2's tests of this slab with Cl, CO and an adatom, a finer k-mesh than the energies' moved an energy of adsorption by up to 0.02 eV (1.0%), a wider cell (where the site was the same) by 0.05 eV (2.3%), and more held layers by 0.06 eV (2.9%), where the percentages are of those energies' mean size.", "method": "Plane-wave PAW DFT in our DFT code. rev-vdW-DF2 made the structures and vibrations, from starts that learned potentials proposed, and r²SCAN+rVV10, optB88-vdW and RPBE are single points on those structures. optB88-vdW is close kin to rev-vdW-DF2, so their agreement shows little, and RPBE has no dispersion, so it binds large fragments too weakly. A star marks what is adsorbed. Each fragment is alone in its cell on a clean face, where a film that grows is crowded and rough. Energies are electronic, with no zero-point energy unless they say so. The slab is Ir96, with its lowest 64 atoms held, in a cell of 1.03 nm² by 27.5 Å, with a dipole correction. Its k-mesh is 2×2 shifted for structures and 3×3 shifted for energies, which are extrapolated from a Gaussian smearing of 0.2 eV. Each energy had a search for lower electronic states. rev-vdW-DF2's also tested for a magnet, and the other methods have spin only where it found one. Wavenumbers are with the slab held still, so by the reduced mass the stretch of a bond to one of its atoms is too low, by up to about half where that atom is much the lighter. Reactants and products are each at their lowest found, and apart, from runs that aren't among those timed here. Atoms count as bonded within 1.22 times the sum of their covalent radii plus 0.1 Å, and hollows of different stacking aren't told apart.", "search": "The learned potential PET-MAD began 18 scans and 40 guesses with the bonds half made, and refined the lowest, which it also tried at 24 other places. Another learned potential climbed from 32 copies of the lowest tops. DFT tried 4 of the lowest paths, and a lower one may exist. Moves between sites and conformers are taken to be faster than the step. One calculator jumped between all these structures, which is the likely cause of any warning on its trajectory's energy.", "known_errors": ["Against 15 barriers of small molecules on Ru, Rh, Ir and NiAl, derived from measurements (three are those of functionals that match molecular beams, one of them RPBE), the mean absolute error was 0.41 eV (46% of the mean size) in rev-vdW-DF2, 0.50 (55%) in r²SCAN+rVV10, 0.35 (39%) in optB88-vdW and 0.16 (18%) in RPBE. On average rev-vdW-DF2 put the 7 from the gas 0.56 eV (77%) too low, the 5 splittings on the surface 0.29 eV (31%) too low and the 3 recombinations 0.28 eV (22%) too high. In rev-vdW-DF2, 29 differences between them of over 0.2 eV (0.87 on average) were 58% off, and 86% had the right sign. So rev-vdW-DF2 missed our pass mark (0.2 eV and 25%, with differences under 50% off and 85% right in sign). RPBE met it. Trends between faces are barely tested. No measured case had a halogen, a precursor or a large ligand, or was on Mo or a silicide.", "A random 162 steps were searched again on PET-MAD alone, about three times as hard and from another seed. In rev-vdW-DF2 its top was over 0.1 eV lower (about 14% of a typical barrier) in 24, and that much higher in 11. Only 10 of the lower ones were converged saddles that lead to the products, and those were at most 0.5 eV lower.", "As a test of the program alone, VASP made r²SCAN+rVV10 single points on the same structures for 1099 steps of smaller fragments without spin. Its barriers differed from our DFT code's by a mean 0.004 eV (0.6% of their mean size), and by at most 0.03."], "outcome": "The top is a saddle that was converged on DFT's forces, with a negative curvature along its mode. DFT relaxations from its two sides gave the structures before and after it. Those could stop at 0.05 eV/Å, so either may be a shelf and no true minimum.", "top_above_the_reactants_eV": {"rev-vdW-DF2": 1.14, "r²SCAN+rVV10": 1.24, "optB88-vdW": 1.18, "RPBE": 1.2, "range": "0.10 eV, 8% of their mean size (0.10 eV without RPBE)"}, "reaction_energy_eV": {"rev-vdW-DF2": 0.12, "r²SCAN+rVV10": 0.09, "optB88-vdW": 0.06, "RPBE": 0.09, "range": "0.06 eV, of values near zero (0.06 eV without RPBE)", "signs": "agree"}, "rates": {"about": "By transition-state theory, at kT/h over the highest in free energy of the top and the two sides, with no tunnelling, diffusion or count of equivalent paths. Where two fragments meet, a constant is per site, and is to be multiplied by both coverages. The adsorbate's atoms vibrate harmonically on a rigid slab, with imaginary modes and those under 50 cm⁻¹ raised to that, which understates the entropy of what is loosely bound.", "°C": [200, 300, 400], "forward": {"rev-vdW-DF2_zero_point_change_to_the_top_eV": -0.24, "rev-vdW-DF2_prefactor_over_the_top_at_300_°C_per_s": "1.3e+13", "log10_rate_constant_per_s": {"rev-vdW-DF2": [3.4, 5.2, 6.4], "r²SCAN+rVV10": [2.4, 4.3, 5.7], "optB88-vdW": [3.1, 4.9, 6.2], "RPBE": [2.8, 4.7, 6.0], "range": [1.0, 0.9, 0.7], "range_without_RPBE": [1.0, 0.9, 0.7]}}, "backward": {"rev-vdW-DF2_zero_point_change_to_the_top_eV": -0.08, "rev-vdW-DF2_prefactor_over_the_top_at_300_°C_per_s": "2.9e+12", "log10_rate_constant_per_s": {"rev-vdW-DF2": [2.4, 4.2, 5.4], "r²SCAN+rVV10": [1.1, 3.1, 4.5], "optB88-vdW": [1.5, 3.4, 4.8], "RPBE": [1.5, 3.4, 4.8], "range": [1.3, 1.1, 0.9], "range_without_RPBE": [1.3, 1.1, 0.9]}}}, "in_rev-vdW-DF2": {"apart": {"CHNH2*": "C to 2 Ir; N to 1 Ir", "CHNH*": "C to 1 Ir; N to 1 Ir", "H*": "H to 1 Ir"}, "along_the_path": {"before": {"eV_against_the_top_on_the_structures_mesh": -1.17, "parting_N3–H5_Å": 1.03, "bonded": "C to 2 Ir; N to 1 Ir"}, "top": {"eV_against_the_top_on_the_structures_mesh": 0.0, "parting_N3–H5_Å": 1.46, "bonded": "C to 2 Ir; N to 1 Ir; H to 1 Ir"}, "after": {"eV_against_the_top_on_the_structures_mesh": -0.9, "parting_N3–H5_Å": 3.38, "bonded": "C to 2 Ir; N to 2 Ir; H to 1 Ir"}}, "at_the_top": {"bonds_to_the_slab_Å": {"C1–Ir(s)": [2.06, 2.17], "N3–Ir(s)": [2.08], "H5–Ir(s)": [1.82]}, "own_bonds_Å": {"C1–H2": 1.1, "C1–N3": 1.4, "N3–H4": 1.03}, "bader_charge_e": -0.17, "bader_charges_e": {"C1": 0.16, "H2": 0.07, "N3": -0.99, "H4": 0.39, "H5": 0.19}, "work_function_eV": {"clean": 5.75, "with_it": 5.09}, "d_band_centre_of_the_bonded_atoms_when_clean_eV": -2.13, "largest_move_of_a_slab_atom_Å": 0.13, "wavenumbers_cm-1": "1430i 230 290 361 466 545 658 735 836 1022 1048 1128 1217 2976 3334", "structure_Å": "C1 0.00 0.00 1.65; H2 0.08 -0.68 2.52; N3 -0.17 1.36 1.93; H4 0.28 1.76 2.77; H5 -1.53 1.75 1.57; Ir(s) -1.23 -0.41 0.05; Ir(s) 1.50 -0.34 0.13; Ir(s) 0.18 2.09 0.02; Ir(s) -2.56 2.00 0.09"}}, "run_times": ["a search for a fragment's poses with the learned potential PET-MAD (101 atoms): 193 s on 16 vCPUs (AMD EPYC).", "a search for a step's saddles with the learned potential PET-MAD (101 atoms): 686 s on 16 vCPUs (AMD EPYC).", "rev-vdW-DF2 search for a saddle and its ends in our DFT code, with the learned potential PET-MAD choosing the steps, 2 runs (101 atoms): 1,070 to 2,545 s each on 16 vCPUs (AMD EPYC).", "rev-vdW-DF2 relaxation of a slab in our DFT code (96 atoms): 58 s on 16 vCPUs (AMD EPYC).", "rev-vdW-DF2 single point on a slab in our DFT code, with a search for lower electronic states, 3 runs (96 to 101 atoms): 30 to 534 s each on 16 vCPUs (AMD EPYC).", "r²SCAN+rVV10 single point on a slab in our DFT code, with a search for lower electronic states, 2 runs (96 to 101 atoms): 206 to 316 s each on 16 vCPUs (AMD EPYC).", "optB88-vdW single point on a slab in our DFT code, with a search for lower electronic states, 2 runs (96 to 101 atoms): 52 to 104 s each on 16 vCPUs (AMD EPYC).", "RPBE single point on a slab in our DFT code, with a search for lower electronic states, 2 runs (96 to 101 atoms): 39 to 78 s each on 16 vCPUs (AMD EPYC).", "searches for saddles and their ends with a learned potential, and not DFT (101 atoms): 21 s on one shared H100.", "rev-vdW-DF2 force constants of an adsorbate by finite differences in our DFT code (101 atoms): 998 s on 16 vCPUs (AMD EPYC)."]}